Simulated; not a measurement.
{"formula": "In7GaP8", "space_group": "F-43m", "property": "effective masses", "method": {"name": "r²SCAN+rVV10 without spin–orbit coupling or phonons, as the bare bands' conductivity masses, averaged over each edge's carriers at 300 K", "program": "The DFT code and BoltzTraP2 26.3.1", "known_error": "In our tests against HSE06 with spin–orbit coupling, r²SCAN's mean masses were 8% off for the electrons of 12 semiconductors and 13% off for the holes of nine, which were mostly too light."}, "notes": ["The distance to the next band is the least at one k-point, among the states within 0.1 eV of the edge.", "Spin–orbit coupling on its heavy atoms can change the masses markedly.", "Spin–orbit coupling splits a degenerate valence top, and in our tests on nine cubic crystals made the holes' density-of-states mass 1.8 times lighter.", "The calculated cell is nearly 8 copies of a smaller one. That folds the bands, so the next band can be the same one, brought from another wavevector."], "caution": "The crystal's structure or ground state is in some doubt; see the notes after the results.", "values": {"electron_mass_mₑ": 0.1, "electron_density_of_states_mass_mₑ": 0.093, "effective_density_of_conduction_states_at_300_K_per_cm3": 7.1e+17, "distance_to_the_next_conduction_band_eV": 0.6, "hole_mass_mₑ": 0.47, "hole_density_of_states_mass_mₑ": 1.6, "effective_density_of_valence_states_at_300_K_per_cm3": 4.9e+19, "distance_to_the_next_valence_band_eV": 0.0}, "structure": {"cell": {"a": 11.661}, "sites": [["In", "4a", 0, 0, 0], ["In", "24g", 0.0004, 0.25, 0.25], ["Ga", "4b", 0.5, 0.5, 0.5], ["P", "16e", 0.3804, 0.3804, 0.3804], ["P", "16e", 0.875, 0.875, 0.875]], "relaxed_in": "r²SCAN+rVV10", "starting_structure": "an ordered model of a disordered alloy, made by putting other elements into a structure from the Materials Project or the Crystallography Open Database and relaxing it with the learned potential PET-OMat"}, "ground_state": {"method": "r²SCAN+rVV10", "program": "dft", "energy_above_hull_meV_per_atom": 14, "magnetic_order": "none"}, "notes_on_the_results": {"notes": ["Three bands meet at the valence top.", "The remaining notes are on the crystal's structure and ground state.", "At its size, the gap in r²SCAN+rVV10 is typically 20 to 40% too narrow, by our tests, and can be under half the real one."]}, "run_times": {"this_property": ["r²SCAN+rVV10 single point with band energies (16 atoms, 3×3×3 k-mesh, bands at 10 k-points): 8 s on 4 vCPUs (AMD EPYC).", "r²SCAN+rVV10 single point with band energies, 5 runs (16 atoms, 3×3×3 k-mesh): from 12 s (bands at 53 k-points) to 34 s (bands at 320 k-points) on 16 vCPUs (AMD EPYC), summing to 1.8 min.", "BoltzTraP2, band interpolation and Boltzmann transport (16 atoms, 4 bands, 348 irreducible k-points): 4 s on 4 vCPUs (Intel Xeon).", "Together these used 30 vCPU-minutes."]}}